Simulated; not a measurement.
{"formula": "CsNp2F7", "space_group": "Amm2", "property": "relaxed structure and formation energy", "method": {"name": "r²SCAN+U (U = 1 eV on Np)", "program": "dft", "known_error": "On 18 oxides and halides of Np and Pu in our tests, each left out of the fit of its elements' energies, it missed measured formation enthalpies by 0.04 eV per atom on average, but, partly against estimated enthalpies, it put some halides 0.05 to 0.27 too low."}, "notes": ["A learned potential took the relaxation's first steps, and DFT finished it. No distortion of lower symmetry was looked for, except any that an order of spins or orbitals brings, so the crystal may be unstable against one.", "The values with spin–orbit coupling rest on a further run, with no atom moved and the spins started along c. All the others leave it out.", "The hull is built from a list of measured and predicted phases of these elements, in the same method. Most of those were relaxed by a learned potential and then loosely by DFT, which in a few left the potential's cell as it was.", "The energies of the metals with a U, and of O₂, F₂ and Cl₂, each have a shift that is fitted to measured formation enthalpies.", "In our tests on halides, partly against estimated enthalpies, the method favoured trivalent Np too much, by up to 0.25 eV per atom, which bears on the energy above the hull.", "A label such as F1 counts that element's sites, in the structure's order.", "The formation energy is relative to bcc Cs, Np's fitted energy and F₂'s fitted energy.", "Our list of phases has no other structure of this formula, so none was compared.", "The moments on neptunium are the spins alone, without the orbital moment, which opposes the spin and is usually as large or larger. The real moments on neptunium, and their order, may be quite different, or they may vanish.", "Neptunium has no stable isotope, so this crystal is radioactive.", "Its gap is called direct or indirect in the zone of the magnetic cell, which is twice as large as the crystal's primitive cell and folds its bands.", "The formation energy isn't corrected for spin–orbit coupling.", "In our tests on NpO₂ and PuO₂, the gap in r²SCAN+U was 0.9 to 1.4 eV too narrow (against the measured gaps in McCleskey et al., J. Appl. Phys. 113, 013515, 2013).", "With spin–orbit coupling a gap in r²SCAN+U is usually too narrow, so it needn't be nearer the real one than the gap without.", "r²SCAN+U can choose the wrong magnetic order, or give one to a crystal that really has none."], "caution": "Some of these results are doubtful; see the notes after them.", "structure": {"cell": {"a": 4.63, "b": 12.158, "c": 7.407}, "sites": [["Cs", "2a", 0, 0, 0], ["Np", "4e", 0.5, 0.1914, 0.4969], ["F", "2b", 0.5, 0, 0.4848], ["F", "4d", 0, 0.2146, 0.515], ["F", "4e", 0.5, 0.1459, 0.8071], ["F", "4e", 0.5, 0.1475, 0.1835]], "relaxed_in": "r²SCAN+U (U = 1 eV on Np)", "before_relaxation": {"source": "a calculated one from the Alexandria database", "space_group": "Cmmm", "cell": {"a": 7.377, "b": 12.308, "c": 4.619}, "sites": [["Cs", "2a", 0, 0, 0], ["Np", "4j", 0, 0.3117, 0.5], ["F", "2c", 0.5, 0, 0.5], ["F", "4i", 0, 0.3059, 0], ["F", "8q", 0.1863, 0.149, 0.5]]}}, "values": {"formation_energy_eV_per_atom": -3.862, "energy_above_hull_meV_per_atom": 79, "band_gap_eV": 2.1, "gap_is_direct": true, "least_direct_gap_eV": 2.1, "density_g_per_cm3": 5.89, "volume_Å3_per_atom": 20.85, "magnetic_order": "antiferromagnetic", "kind_of_order_is_decided_in_this_method": true, "net_moment_μB_per_formula_unit": 0.0, "band_gap_with_spin_orbit_eV": 1.74, "dimensions_of_bonding": 3, "is_polar": true, "nearest_neighbours_Å": {"Np–F": 2.33, "Cs–F": 3.23}, "neighbours": {"Cs": "10 F (4 at 3.23, 4 at 3.25 and 2 at 3.47 Å)", "Np": "7 F at 2.33 to 2.43 Å [NpF₇ pentagonal bipyramid]", "F1": "2 Np at 2.33 Å (176° apart)", "F2": "2 Np at 2.34 Å (165° apart) and 1 Cs at 3.47 Å", "F3": "2 Np at 2.36 and 2.43 Å (112° apart) and 2 Cs at 3.25 Å", "F4": "2 Np at 2.38 and 2.40 Å (112° apart) and 2 Cs at 3.23 Å"}, "shortest_distances_of_other_pairs_Å": {"Np–Np": 3.97}, "lowest_mixture_of_other_formulas": [{"formula": "NpF3", "space_group": "P6_3cm", "share_of_atoms": 0.8, "formation_energy_eV_per_atom": -4.209, "structure_is_by_analogy": true}, {"formula": "CsF", "space_group": "Fm-3m", "share_of_atoms": 0.2, "formation_energy_eV_per_atom": -2.867, "structure_is_from": "the Materials Project"}], "energy_above_that_mixture_meV_per_atom": 79}, "notes_on_the_results": {"notes": ["The crystal's relaxation began in space group Cmmm with 10 atoms in the primitive cell, and didn't keep that symmetry.", "Through its 7 F, Np shares edges with 2 Np, and corners with 3 Np. That count leaves out Cs.", "Occupations of the f shells' natural orbitals, out of 1 for each spin, with U = 1 eV on Np: Np, majority 1.00 × 3, 0.99, 0.03 × 2, 0.02 and minority 0.03 × 2, 0.02 × 3, 0.01 × 2. These 5f orbitals are found without spin–orbit coupling, which would mix them, so the real states are combinations of them.", "The electrons with a U may settle in several states, and this is the lowest that a search found in this cell. The orbitals with a U have less symmetry than the starting structure, and the atoms were free to follow. An order of f orbitals can distort a crystal far more here than it really does."]}, "run_times": {"relaxation_and_ground_state": ["The learned potential PET-OMat, first guess at the structure, which DFT may not use (10 atoms): 6 s on 4 vCPUs (Intel Xeon).", "r²SCAN+U single point, 19 runs (spin-polarised): from 50 s to 2.9 min (both of those: 10 atoms, 54 k-points) on 4 vCPUs (Intel Xeon), summing to 27 min.", "r²SCAN+U search for the lowest filling of the orbitals, 3 runs (spin-polarised, light settings): from 58 s (20 atoms, 6 k-points) to 3.6 min (10 atoms, 12 k-points) on 4 vCPUs (Intel Xeon), summing to 6.5 min.", "r²SCAN+U relaxation, 6 runs (spin-polarised): from 52 s (10 atoms, 54 k-points, 4 steps) to 4.5 min (20 atoms, 96 k-points, 4 steps) on 16 vCPUs (Intel Xeon), summing to 13 min.", "r²SCAN+U single point with band energies, 3 runs (20 atoms, spin-polarised): from 48 s (16 k-points, bands at 13 k-points) to 2.9 min (96 k-points, bands at 48 k-points) on 16 vCPUs (Intel Xeon), summing to 5.2 min.", "r²SCAN+U+SOC single point with band energies, 2 runs (20 atoms, 16 k-points): 1.9 min (bands at 13 k-points) and 19 min (with a search for the band edges over many further k-points) on 16 vCPUs.", "Together these used 13 vCPU-hours."]}}